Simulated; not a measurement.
{"formula": "ScAuZn4", "space_group": "P6/mmm", "property": "electric field gradients and quadrupole couplings", "method": {"name": "r²SCAN", "program": "dft", "known_error": "These runs use's own PAW data, which differ from the ground state's."}, "notes": ["The gradients are for atoms at rest. Vzz is the tensor's principal value of largest size. A coupling is the size of eQVzz/h, for the isotope's tabulated quadrupole moment Q (Stone, IAEA, INDC(NDS)-0833, 2021).", "Spin–orbit coupling is left out, which can move the gradients at and beside Au. In our tests it moved some heavy elements' by next to nothing, and Bi's in Bi₂Se₃ by over half."], "caution": "Some of these results are doubtful; see the notes after them.", "values": {"sites": {"Sc": {"Vzz_1e21_V_per_m2": -3.2, "asymmetry": 0.0, "isotope": "45Sc", "quadrupole_coupling_size_MHz": 17.0, "highest_NQR_line_MHz": 3.64}, "Au": {"Vzz_1e21_V_per_m2": -14.1, "asymmetry": 0.0, "Vzz_axis": "along c (towards a neighbouring Sc)", "isotope": "197Au", "quadrupole_coupling_size_MHz": 186, "highest_NQR_line_MHz": 92.9}, "Zn": {"Vzz_1e21_V_per_m2": 4.38, "asymmetry": 0.0, "isotope": "67Zn", "quadrupole_coupling_size_MHz": 12.9, "highest_NQR_line_MHz": 3.87}}}, "structure": {"cell": {"a": 4.348, "c": 5.805}, "sites": [["Sc", "1a", 0, 0, 0], ["Au", "1b", 0, 0, 0.5], ["Zn", "4h", "1/3", "2/3", 0.255]], "relaxed_in": "r²SCAN", "starting_structure": "a calculated one from the Alexandria database"}, "ground_state": {"method": "r²SCAN", "program": "dft", "energy_above_hull_meV_per_atom": 40, "magnetic_order": "none"}, "notes_on_the_results": {"notes": ["By Löwdin's projections in the DFT code, Au's d orbitals hold 9.72 electrons, and dxy + dx²−y² − (dxz + dyz)/2 − dz² is +0.05, with z along the axis of Vzz. These counts move charge from anions to cations, so they compare only between sites with like neighbours, and to about 0.03 electron. A positive imbalance makes Vzz more positive, but uneven p orbitals, which aren't counted, often outweigh it.", "The gradient at Au is less sure than the known error says. Those of linear gold(I) were 11 to 38% too small, and those of square-planar gold(III) up to 1.9 mm/s off, most of all where the measured one is near zero.", "At Sc and Zn, a coarser mesh of k-points may change the gradient by up to a quarter, or by 0.04 × 10²¹ V/m² where it is small."]}, "run_times": {"this_property": ["r²SCAN single point with electric field gradients (6 atoms, 5,054 k-points): 21 s on 4 vCPUs (Intel Xeon).", "r²SCAN single point with electric field gradients on a coarser k-mesh as a check (6 atoms, 2,475 k-points): 20 s on 4 vCPUs (Intel Xeon).", "r²SCAN single point (6 atoms, 1,296 k-points): 12 s on 4 vCPUs (AMD EPYC).", "Together these used 3.5 vCPU-minutes."]}}